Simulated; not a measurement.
{"formula": "Sr2Pd3AlSi4", "space_group": "P-4m2", "property": "electric field gradients and quadrupole couplings", "method": {"name": "r²SCAN", "program": "our DFT code", "known_error": "In our tests on 74 crystals, 83 quadrupole couplings of various elements lay typically 10% from the measured ones, and within 25% four times in five, though small ones can be far off."}, "notes": ["The gradients are for atoms at rest. Vzz is the tensor's principal value of largest size. A coupling is the size of eQVzz/h, for the isotope's tabulated quadrupole moment Q (Stone, IAEA, INDC(NDS)-0833, 2021). A site's number counts its element's sites in the structure's order."], "caution": "Some of these results are doubtful; see the notes after them.", "values": {"sites": {"Sr": {"Vzz_1e21_V_per_m2": 2.98, "asymmetry": 0.42, "isotope": "87Sr", "quadrupole_coupling_size_MHz": 22.0, "highest_NQR_line_MHz": 3.62}, "Pd1": {"Vzz_1e21_V_per_m2": -1.58, "asymmetry": 0.0, "isotope": "105Pd", "quadrupole_coupling_size_MHz": 25.2, "highest_NQR_line_MHz": 7.56}, "Pd2": {"Vzz_1e21_V_per_m2": -2.75, "asymmetry": 0.1, "isotope": "105Pd", "quadrupole_coupling_size_MHz": 43.8, "highest_NQR_line_MHz": 13.1}, "Al": {"Vzz_1e21_V_per_m2": -1.28, "asymmetry": 0.0, "Vzz_axis": "along c", "isotope": "27Al", "quadrupole_coupling_size_MHz": 4.55, "highest_NQR_line_MHz": 1.37}, "Si1": {"Vzz_1e21_V_per_m2": -3.78, "asymmetry": 0.0}, "Si2": {"Vzz_1e21_V_per_m2": -3.07, "asymmetry": 0.0}, "Si3": {"Vzz_1e21_V_per_m2": -0.74, "asymmetry": 0.24}}}, "structure": {"cell": {"a": 4.217, "c": 10.494}, "sites": [["Sr", "2g", 0, 0.5, 0.2549], ["Pd", "1a", 0, 0, 0], ["Pd", "2g", 0, 0.5, 0.6204], ["Al", "1b", 0.5, 0.5, 0], ["Si", "1c", 0.5, 0.5, 0.5], ["Si", "1d", 0, 0, 0.5], ["Si", "2g", 0, 0.5, 0.8612]], "relaxed_in": "r²SCAN", "starting_structure": "a calculated one from the Alexandria database"}, "ground_state": {"method": "r²SCAN", "program": "our DFT code", "energy_above_hull_meV_per_atom": 51, "magnetic_order": "none"}, "notes_on_the_results": {"notes": ["By Löwdin's projections, Al's p orbital along the axis of Vzz holds 0.75 electrons, and the two across it 0.70 each on average. These counts move charge from anions to cations, so they compare only between sites with like neighbours, and to about 0.03 electron. In our tests an imbalance of under 0.2 electron followed the gradient poorly.", "The gradient at Pd1 and Pd2 is what is left of large parts that cancel. In our repeats of gradients over 0.3 × 10²¹ V/m² that passed our other checks, our DFT code's and VASP's sizes differed by over a quarter at 3 of 36 sites of Pd and 12 of 55 of Pt.", "At Sr, Pd1, Pd2, Si1, Si2 and Si3, a coarser mesh of k-points may change the gradient by up to a quarter, or by 0.04 × 10²¹ V/m² where it is small."]}, "run_times": {"this_property": ["Our DFT code, r²SCAN single point with electric field gradients (10 atoms, 2,250 k-points): 20 s on 16 vCPUs (AMD EPYC).", "Our DFT code, r²SCAN single point with electric field gradients (10 atoms, 968 k-points): 36 s on 4 vCPUs (AMD EPYC).", "Our DFT code, r²SCAN single point (10 atoms, 486 k-points): 32 s on 4 vCPUs (AMD EPYC).", "Together these used 9.9 vCPU-minutes."]}}